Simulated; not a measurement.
{"formula": "Bi2CuIrO6", "space_group": "P2_1/c", "property": "magnetic moments under pressure", "method": {"name": "r²SCAN, from cells of slightly less and more volume with the shape and atoms relaxed, at 0 K", "program": "The DFT code (and the DFT code for the ground state's spin–orbit coupling)", "known_error": "In our tests of r²SCAN on three strongly magnetic metals, the net moment's fall with pressure was within 12% of the measured one in two of them, but three times too small in YFe₂, and in 29 crystals whose d ln m/d ln V was 1 or more, another meta-GGA found no magnetic order in half, and typically differed by a factor of two in the rest."}, "notes": ["The values leave out spin–orbit coupling.", "The remaining notes are on the crystal's structure and ground state.", "r²SCAN binds monovalent Cu in oxides too weakly against divalent Cu and the metal, by about 0.1 eV for each Cu atom in our test against measurement. So it makes Cu₂O unstable against CuO and Cu, though the real one is stable.", "Without a U, r²SCAN can turn an insulating oxide or halide with moments into a metal.", "The magnetic orders were compared without spin–orbit coupling, which is strong on Ir, and can change which is lowest.", "r²SCAN can give a metal moments that are too large, or that the real one lacks, and can choose the wrong order."], "caution": "Some of these results are doubtful; see the notes after them.", "structure": {"cell": {"a": 5.534, "b": 6.049, "c": 9.196, "beta": 125.15}, "sites": [["Bi", "4e", 0.2418, 0.0725, 0.7352], ["Cu", "2a", 0, 0, 0], ["Ir", "2d", 0.5, 0, 0.5], ["O", "4e", 0.1415, 0.0463, 0.249], ["O", "4e", 0.2043, 0.6626, 0.0262], ["O", "4e", 0.3846, 0.2335, 0.07]], "relaxed_in": "r²SCAN", "starting_structure": "a calculated one from the Alexandria database"}, "values": {"log_moment_slope_with_log_volume": null, "hydrostatic_bulk_modulus_GPa": 90.2}, "ground_state": {"method": "r²SCAN", "program": "The DFT code, and the DFT code for spin–orbit coupling, in r²SCAN's locally collinear form", "energy_above_hull_meV_per_atom": 103, "magnetic_order": "antiferromagnetic"}, "notes_on_the_results": {"notes": ["With 2% less and more volume (steps of 0.02 in ln V), and the shape and atoms relaxed, in the same magnetic order, the pressure changes by +2.01 and −1.60 GPa, which is a bulk modulus of 90.2 GPa. Each 1% of volume changes a by 0.27%, b by 0.69% and c by 0.08%, and the angles too.", "In this method a strain lowers the structure's energy, so it is mechanically unstable, and these results are for it with its symmetry kept.", "The remaining notes are on the crystal's structure and ground state.", "With the coupling, single spins ended up to 70° from their starting order and axis, so its changes include that.", "With spin–orbit coupling, Ir's spin density can point many ways within each atom, and r²SCAN has no unique form for that. The run with it takes the locally collinear form, which follows the spin's direction at each point. The gap and Ir's spin can depend strongly on that choice, and on the code. The projected form, which is the DFT code's default and takes only the spin along one axis, tends to give narrower gaps, and the multicollinear form wider ones. None is known to be the most accurate."]}, "run_times": {"this_property": ["r²SCAN relaxation in a fixed cell, 9 runs (20 atoms, 350 k-points, spin-polarised): from 66 s (2 steps) to 8.8 min (7 steps) on 16 vCPUs, summing to 32 min."]}}